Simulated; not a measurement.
{"formula": "Ti2Pd2AlSb", "space_group": "I-42d", "property": "point defect", "of": {"defect": "Al vacancy"}, "method": {"name": "DD-RSH-CAM supercell at one k-point, with the atoms held where r²SCAN left them after a search in PBEsol, and corrected for its size", "program": "VASP 6.6.1, with our DFT code for the band gap and the permittivities, and pydefect 0.10.1 for the correction"}, "notes": ["Charges from +3 to −3 were calculated, in a supercell of 60 atoms whose images lie 11.4 Å apart. There, at one mean-value k-point, away from Γ, VASP relaxed 17 defect structures with PBEsol, and then, with r²SCAN, the best at each charge that the defect held. A relaxation stops, often at its first step in the second functional, once it is predicted to gain under 4 meV more in the first or 8 meV in the second, and that gain is counted. One that runs out of steps may have up to 50 meV left. The size correction (after Kumagai and Oba) uses a static permittivity of 27 to 28 by axis.", "Each charge's spin was chosen at a k-point that splits degenerate levels, and in PBEsol unless another came close there, so a higher one may be the true one.", "The remaining notes are on the crystal's structure and ground state.", "In an intermetallic compound, boride, carbide or silicide of a transition metal, the gap in r²SCAN can be too wide as well as too narrow."], "caution": "Some of these results are doubtful; see the notes after them.", "values": {"host_band_gap_eV": 0.63, "stable_charges": null, "transition_levels": [{"charges": "+3/+2", "above_valence_band_eV": null, "below_conduction_band_eV": null}, {"charges": "+2/+1", "above_valence_band_eV": null, "below_conduction_band_eV": null}, {"charges": "+1/0", "above_valence_band_eV": null, "below_conduction_band_eV": null}, {"charges": "0/-1", "above_valence_band_eV": null, "below_conduction_band_eV": null}, {"charges": "-1/-2", "above_valence_band_eV": null, "below_conduction_band_eV": null}]}, "structure": {"cell": {"a": 6.075, "c": 12.145}, "sites": [["Ti", "8c", 0, 0, 0.2448], ["Pd", "8d", 0.2383, 0.25, 0.125], ["Al", "4a", 0, 0, 0], ["Sb", "4b", 0, 0, 0.5]], "relaxed_in": "r²SCAN", "starting_structure": "a calculated one from the Open Quantum Materials Database"}, "ground_state": {"method": "r²SCAN", "program": "our DFT code", "energy_above_hull_meV_per_atom": 59, "magnetic_order": "none"}, "notes_on_the_results": {"notes": ["VASP then ran DD-RSH-CAM on seven of the defect's structures and on the perfect cell, with the atoms held. Those are the states that were stable in r²SCAN or might become so, and the hybrid hasn't tested any other charge. The valence-band top is the perfect cell's highest level, moved by r²SCAN's step from its k-point to the true top, and the gap of 0.6 eV is DD-RSH-CAM's by our DFT code. These values leave out spin–orbit coupling, which narrows the ground state's gap by 0.03 eV. DD-RSH-CAM's share of exact exchange falls from 100% at short range to 5% at long range, which is the inverse of the crystal's electronic permittivity, and is half way between at 0.4 Å. Where a band edge is made of d levels whose shell isn't full, DD-RSH-CAM's gap can be far too wide: by 1 to 3 eV in the monoxides from MnO to NiO (Liu et al., 2020, J. Phys.: Condens. Matter 32, 015502). In our tests it is 0.7 eV too wide in TiO₂, whose shell is empty, and in LiCoO₂, whose cobalt has no moment, it is 6.5 eV where HSE06 gives 4.2.", "As the Fermi level rises through the gap, the defect's charge seems to go from +3 to +2, then +1, then 0, then −1, then −2. (+3/+2) isn't settled, and came out 0.07 eV above the valence-band top and 0.56 eV below the conduction-band bottom. (+2/+1) isn't settled, and came out 0.10 eV above the valence-band top and 0.53 eV below the conduction-band bottom. (+1/0) isn't settled, and came out 0.21 eV above the valence-band top and 0.42 eV below the conduction-band bottom. (0/−1) isn't settled, and came out 0.44 eV above the valence-band top and 0.19 eV below the conduction-band bottom. (−1/−2) isn't settled, and came out 0.60 eV above the valence-band top and 0.02 eV below the conduction-band bottom.", "Counting from the valence-band top, the study from r²SCAN's energies, in HSE06's gap of 0.9 eV, has (+3/+2) at 0.24 eV; (+2/+1) at 0.32 eV; (+1/0) at 0.43 eV; (0/−1) at 0.79 eV. That puts (+3/+2) 0.62 eV, (+2/+1) 0.55 eV, (+1/0) 0.44 eV and (0/−1) 0.07 eV below HSE06's conduction-band bottom.", "At a charge of +1, with two unpaired electrons and 56% of the atoms' spin on three Ti, its 4 nearest Pd (at first 2.59 Å away) move about 0.05 Å inwards, and its 6 nearest Ti (at first 2.97 to 3.04 Å away) move about 0.05 Å outwards. At a charge of 0, with three unpaired electrons and 67% of the atoms' spin on six Ti, its 4 nearest Pd (at first 2.59 Å away) move by under 0.05 Å on average, and its 6 nearest Ti (at first 2.97 to 3.04 Å away) move by under 0.05 Å on average. At a charge of +2, with one unpaired electron and 47% of the atoms' spin on two Ti, its 4 nearest Pd (at first 2.59 Å away) move about 0.05 Å inwards, and its 6 nearest Ti (at first 2.97 to 3.04 Å away) move about 0.1 Å outwards. At a charge of −1, with two unpaired electrons and 73% of the atoms' spin on six Ti, its 4 nearest Pd (at first 2.59 Å away) move by under 0.05 Å on average, and its 6 nearest Ti (at first 2.97 to 3.04 Å away) move by under 0.05 Å on average. At a charge of +3, its 4 nearest Pd (at first 2.59 Å away) move about 0.1 Å inwards, and its 6 nearest Ti (at first 2.97 to 3.04 Å away) move about 0.1 Å outwards.", "At a charge of 0, −1 and −2 the host's own atoms have taken moments in the hybrid, which the runs without spin lack. That can make it far too stable, so these levels and energies can't be trusted. That near the valence-band top, and at so high a charge, (+3/+2) and (+2/+1) may not lie in the gap at all, given the error of the correction for the cell's size. That near the conduction-band bottom, and at so high a charge, (−1/−2) may not lie in the gap at all, given the error of the correction for the cell's size."], "on_the_method": {"known_error": "This sort of defect wasn't checked systematically, but donors' levels deeper than 0.1 eV were 0.4 eV from measured ones on average, and anion vacancies' 0.2 eV."}}, "run_times": {"this_property": ["Our DFT code, r²SCAN DFPT permittivity and Born charges with their ground state (12 atoms, 200 k-points, further k-points of its own for the field's response): 51 s on 16 vCPUs (Intel Xeon).", "Our DFT code, RPA@r²SCAN dielectric matrix at one q-point with its ground state (12 atoms, 4 k-points, 935 empty bands, 150 eV screening cutoff): 14 s on 16 vCPUs (AMD EPYC).", "Our DFT code, DD-RSH-CAM single point (12 atoms, 75 k-points): 76 s on 16 vCPUs (Intel Xeon).", "Our DFT code, DD-RSH-CAM's screened stand-in single point with band energies (12 atoms, 75 k-points, bands at 2 k-points): 62 s on 16 vCPUs (AMD EPYC).", "Our DFT code, r²SCAN single point (12 atoms, 75 k-points): 6 s on 4 vCPUs (AMD EPYC).", "Our DFT code, HSE06 single point with band energies (12 atoms, 75 k-points, bands at 2 k-points): 3.9 min on 16 vCPUs (Intel Xeon).", "Our DFT code, r²SCAN single point with band energies (12 atoms, 75 k-points, bands at 4 k-points): 15 s on 4 vCPUs (Intel Xeon).", "Our DFT code, r²SCAN DFPT Γ-point phonons, permittivity and Born charges with their ground state (12 atoms, 200 k-points, further k-points of its own for the field's response): 2.5 min on 16 vCPUs (Intel Xeon).", "pydefect, finite-size charge corrections, 26 runs: 1 to 3 s each on 4 vCPUs, summing to 55 s.", "Its runs, timed or not, include those on the perfect crystal, and the semilocal search for the defect's structures."]}}